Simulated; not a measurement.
{"formula": "BaPt2P3", "space_group": "P2_1/c", "property": "point defect", "of": {"defect": "S on P's site", "site": ["P", "4e", 0.0693, 0.1207, 0.5699]}, "method": {"name": "r²SCAN supercell at one k-point, searched from several starting structures in PBEsol, corrected for its size, and set against HSE06's band edges", "program": "VASP 6.6.1, with our DFT code for the band edges and the permittivity, and pydefect 0.10.1 for the correction", "known_error": "Twenty donors' levels were 0.15 eV from measured ones on average, but the seven deeper than 0.1 eV were 0.4 off and the worst 1.4; formation energies were 0.5 eV off for Schottky and Frenkel pairs, nearly all in halides, and a like calculation of neutral oxygen vacancies was 0.8 eV off."}, "notes": ["Charges from +1 to −1 were calculated, in a supercell of 48 atoms whose images lie 10.2 Å apart. There, at one mean-value k-point, away from Γ, VASP relaxed twelve defect structures with PBEsol, and then, with r²SCAN, the best at each charge that the defect held. A relaxation stops, often at its first step in the second functional, once it is predicted to gain under 4 meV more in the first or 8 meV in the second, and that gain is counted. One that runs out of steps may have up to 50 meV left. The size correction (after Kumagai and Oba) uses a static permittivity of 20 to 36 by axis. Of three sites it is on the one that is lowest at a charge of +1, by 0.49 and 0.58 eV in PBEsol. Its other charges were started only there, and on another site its levels may differ.", "Only the nearest neighbours are listed, so longer bonds may be left out."], "caution": "Some of these results are doubtful; see the notes after them.", "structure": {"cell": {"a": 8.365, "b": 5.802, "c": 11.7, "beta": 106.78}, "sites": [["Ba", "4e", 0.2403, 0.0861, 0.3521], ["Pt", "2a", 0, 0, 0], ["Pt", "2b", 0.5, 0, 0], ["Pt", "4e", 0.3384, 0.5161, 0.1613], ["P", "4e", 0.0693, 0.1207, 0.5699], ["P", "4e", 0.2757, 0.6158, 0.5829], ["P", "4e", 0.4551, 0.1522, 0.1746]], "relaxed_in": "r²SCAN", "starting_structure": "a calculated one from the Materials Project"}, "values": {"host_band_gap_eV": 0.47, "stable_charges": [1, 0], "transition_levels": [{"charges": "+1/0", "above_valence_band_eV": 0.46, "below_conduction_band_eV": 0.01, "kind": "shallow donor"}], "formation_energy_with_fermi_level_at_valence_band_top_eV": {"+1": 0.88, "0": 1.34}, "formation_energy_with_fermi_level_in_mid_gap_eV": 1.11, "growth_for_these_energies": {"favours_the_defect": "most", "chemical_potentials_from_elements_at_0_K_eV": {"S": -2.36, "P": -0.99}, "in_equilibrium_with": ["solid PtP₂ from the Materials Project", "solid BaS from the Materials Project", "solid BaPt₃P₂ from Alexandria"]}}, "ground_state": {"method": "r²SCAN", "program": "our DFT code", "energy_above_hull_meV_per_atom": 0, "magnetic_order": "none"}, "notes_on_the_results": {"notes": ["Aligned by the mean electrostatic potential, HSE06's valence-band top lies 0.26 eV below r²SCAN's, and its conduction-band bottom 0.04 eV above r²SCAN's, whose gap is 0.17 eV with the supercell's settings. These values leave out spin–orbit coupling, which hardly changes the ground state's gap. Unless it is said below, a deep level stays put while those edges move, so its depth changes by that edge's shift.", "The level (+1/0) is shallow: no deeper state of its electron was found by a search that began in PBEsol, and a hydrogen-like model with a calculated band mass of 0.59 free-electron masses binds it by roughly 0.01 eV.", "At a charge of +1, it has 1 P at 2.24 Å and 2 Pt at 2.37 to 2.40 Å, where P had 1 P at 2.21 Å and 2 Pt at 2.34 to 2.36 Å.", "This method can miss carriers that trap themselves on low-spin Co in its oxides, so it may miss one on Pt here, and a shallow level may in truth be deep. At a charge of −1 the extra electrons spread widely from each of the search's usual starting structures that settled in PBEsol, whose conduction band lies too low. So four distorted starting structures were relaxed again at a k-point where that band lies 0.32 eV higher. None gave a settled structure with those electrons localised in the gap. A DX centre isn't ruled out.", "With the Fermi level at the valence-band top, the formation energy is 2.11 eV at a charge of −1. By these runs that charge is never stable, and in a larger cell the defect may not keep it.", "The remaining notes are on the crystal's structure and ground state.", "In r²SCAN, a gap as narrow as this crystal's is often half the real one, or less."]}, "run_times": {"this_property": ["Our DFT code, r²SCAN single point (24 atoms, 18 k-points): 16 s on 4 vCPUs (AMD EPYC).", "Our DFT code, HSE06 single point with band energies, 3 runs (24 atoms, 36 k-points): from 7.2 min (bands at 6 k-points) to 9.8 min (bands at 14 k-points) on 32 vCPUs (AMD EPYC), summing to 27 min.", "Our DFT code, r²SCAN single point with band energies (24 atoms, 36 k-points, bands at 4 k-points): 9 s on 16 vCPUs (AMD EPYC).", "Our DFT code, r²SCAN DFPT Γ-point phonons, permittivity and Born charges with their ground state (24 atoms, 80 k-points, further k-points of its own for the field's response): 12 min on 16 vCPUs (AMD EPYC).", "pydefect, finite-size charge corrections, 12 runs: 2 to 3 s each on 4 vCPUs, summing to 27 s.", "Its runs, timed or not, include those on the perfect crystal, and any on an element, but not those behind its hull of competing phases."]}}